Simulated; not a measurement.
{"formula": "BaZr2F10", "space_group": "C2/c", "property": "point defect", "of": {"defect": "Al on Zr's site"}, "method": {"name": "r²SCAN supercell at one k-point, searched from several starting structures in PBEsol, corrected for its size, and set against HSE06's band edges", "program": "VASP 6.6.1, with our DFT code for the band edges and the permittivity, and pydefect 0.10.1 for the correction", "known_error": "Twenty-four acceptors' levels were 0.26 eV from measured ones on average, and mostly too deep; formation energies were 0.5 eV off for Schottky and Frenkel pairs, nearly all in halides, and a like calculation of neutral oxygen vacancies was 0.8 eV off."}, "notes": ["Charges from +3 to −1 were calculated, in a supercell of 78 atoms whose images lie 11.5 Å apart. There, at one mean-value k-point, away from Γ, VASP relaxed 15 defect structures with PBEsol, and then, with r²SCAN, the best at each charge that the defect held. A relaxation stops, often at its first step in the second functional, once it is predicted to gain under 4 meV more in the first or 8 meV in the second, and that gain is counted. One that runs out of steps may have up to 50 meV left. The size correction (after Kumagai and Oba) uses a static permittivity of 7.5 to 8.8 by axis.", "This Al has no valence electron left to give once the defect's charge is −1, so at +1 the further holes are on the host's atoms. Only the nearest neighbours are listed, so longer bonds may be left out.", "The remaining notes are on the crystal's structure and ground state.", "The gap of a halide in r²SCAN is typically 25 to 35% too narrow, by our tests."], "caution": "Some of these results are doubtful; see the notes after them.", "structure": {"cell": {"a": 6.074, "b": 15.644, "c": 8.779, "beta": 106.65}, "sites": [["Ba", "4e", 0, 0.0699, 0.25], ["Zr", "8f", 0.1874, 0.3447, 0.0972], ["F", "4e", 0, 0.2988, 0.25], ["F", "4e", 0, 0.7987, 0.25], ["F", "8f", 0.1121, 0.3602, 0.5636], ["F", "8f", 0.1487, 0.2068, 0.0701], ["F", "8f", 0.194, 0.0552, 1.0001], ["F", "8f", 0.2412, 0.4328, 0.2663]], "relaxed_in": "r²SCAN", "starting_structure": "a measured one from the Crystallography Open Database"}, "values": {"stable_charges": null, "transition_levels": null, "formation_energy_with_fermi_level_at_valence_band_top_eV": null, "formation_energy_with_fermi_level_in_mid_gap_eV": null}, "ground_state": {"method": "r²SCAN", "program": "our DFT code", "energy_above_hull_meV_per_atom": 14, "magnetic_order": "none"}, "notes_on_the_results": {"notes": ["The band edges are HSE06's, by our DFT code, 8.3 eV apart. Aligned by the mean electrostatic potential, HSE06's valence-band top lies 1.04 eV below r²SCAN's, and its conduction-band bottom 0.49 eV above r²SCAN's, whose gap is 6.77 eV with the supercell's settings. Unless it is said below, a deep level stays put while those edges move, so its depth changes by that edge's shift.", "The defect's levels aren't settled, since at a charge of +3 a run didn't finish or didn't settle.", "The study goes on without counting those runs of the defect, so none of the numbers below is settled. That leaves no calculated state at a charge of +3, though one there may be stable. It may lie far lower, so any formation energy below may be far too high, and any charge beyond those that were calculated is a guess. As the Fermi level rises through the gap, the defect's charge goes from +1 to 0, then −1. (+1/0) lies 1.61 eV above the valence-band top and 6.68 eV below the conduction-band bottom. (0/−1) lies 2.47 eV above the valence-band top and 5.82 eV below the conduction-band bottom. A missing state could only deepen the acceptor level.", "At a charge of −1, it has 6 F at 1.77 to 1.94 Å, where Zr had 7 F at 1.97 to 2.18 Å (of which 1 F is now 3.12 Å away), and lies 0.4 Å off the site, and 3 F atoms have moved 0.6 to 0.8 Å off their sites. At a charge of 0, with one unpaired electron and 83% of the atoms' spin on two F, it has 6 F at 1.76 to 1.90 Å, where Zr had 7 F at 1.97 to 2.18 Å (of which 1 F is now 3.08 Å away), and lies 0.3 Å off the site, and 3 F atoms have moved 0.7 to 0.9 Å off their sites. At a charge of +1, it has 6 F at 1.73 to 1.88 Å, where Zr had 7 F at 1.97 to 2.18 Å (of which 1 F is now 2.56 Å away), and lies 0.4 Å off the site, and 2 F atoms have moved 1.0 to 1.2 Å off their sites, and two F have formed a bond of 1.61 Å.", "Formation energy, not settled: 0.37 eV with the Fermi level in mid-gap (0.43 eV at the valence-band top and −3.78 eV at the conduction-band bottom), under the conditions of growth that favour the defect most, with chemical potentials, counted from the elements at 0 K, of −12.21 eV for Al and −15.87 eV for Zr, in equilibrium with F₂ gas at 1000 K and 1 bar, solid ZrF₄ from the Materials Project and solid AlF₃ from the Materials Project. Where the energy is below zero, the defect would form until it had moved the Fermi level. These energies put the crystal 14 meV per atom above its competing phases of other formulas, which is within the functional's error, so it is taken as level with them, which narrows the chemical potentials' range or fixes them.", "At a charge of 0 the defect can capture an electron from the conduction-band bottom, which frees 5.82 eV. Its luminescence isn't settled, since its levels aren't, so these numbers are only for information. The atoms then move, by 8.4 amu^½ Å in mass-weighted distance, and give 2.35 eV to phonons, so the emission peaks at 3.48 eV. Of that relaxation, 0.56 eV is the correction for the cell's size, mostly for the ions' polarisation beyond it. The motion and its forces are only those within the cell. By the forces that set off that motion, the phonons' mean energy is 53 meV, and so the Huang–Rhys factor is 45. That makes the band 0.83 eV wide at half its height in the cold, and 0.94 eV at 300 K. The two states' parabolas cross 1.3 eV up, which is the classical barrier to capture without light. Any error in HSE06's gap passes into these energies.", "At a charge of +3 at least one starting structure didn't settle, or rearranged the whole cell, and is left out."]}, "run_times": {"this_property": ["Our DFT code, r²SCAN single point (26 atoms, 24 k-points): 19 s on 4 vCPUs (AMD EPYC).", "Our DFT code, HSE06 single point with band energies (26 atoms, 12 k-points, bands at 2 k-points): 95 s on 16 vCPUs (AMD EPYC).", "Our DFT code, r²SCAN single point with band energies (26 atoms, 60 k-points, bands at 4 k-points): 10 s on 16 vCPUs (AMD EPYC).", "Our DFT code, r²SCAN DFPT Γ-point phonons, permittivity and Born charges with their ground state (26 atoms, 24 k-points, further k-points of its own for the field's response): 78 s on 16 vCPUs (AMD EPYC).", "pydefect, finite-size charge corrections, 13 runs: 2 to 3 s each on 4 vCPUs, summing to 31 s.", "Its runs, timed or not, include those on the perfect crystal, and any on an element, but not those behind its hull of competing phases."]}}